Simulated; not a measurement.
{"formula": "Ag2CuPO4", "space_group": "P1", "property": "electric field gradients and quadrupole couplings", "method": {"name": "r²SCAN", "program": "dft", "known_error": "In our tests on 74 crystals, 83 quadrupole couplings of various elements lay typically 10% from the measured ones, and within 25% four times in five, though small ones can be far off."}, "notes": ["The gradients are for atoms at rest. Vzz is the tensor's principal value of largest size. A coupling is the size of eQVzz/h, for the isotope's tabulated quadrupole moment Q (Stone, IAEA, INDC(NDS)-0833, 2021). A site's number counts its element's sites in the structure's order.", "The remaining notes are on the crystal's structure and ground state.", "r²SCAN binds monovalent Cu in oxides too weakly against divalent Cu and the metal, by about 0.1 eV for each Cu atom in our test against measurement. So it makes Cu₂O unstable against CuO and Cu, though the real one is stable.", "r²SCAN puts Cu's and Ag's filled d levels too high, so such a compound's gap is typically 0.8 to 1.5 eV too narrow, and can close."], "caution": "Some of these results are doubtful; see the notes after them.", "structure": {"cell": {"a": 4.943, "b": 4.941, "c": 5.217, "alpha": 63.92, "beta": 63.77, "gamma": 84.57}, "sites": [["Ag", "1a", 0, 0, 0], ["Ag", "1a", 0.2493, 0.817, 0.4754], ["Cu", "1a", 0.3914, 0.6081, 0.032], ["P", "1a", 0.6972, 0.2441, 0.5153], ["O", "1a", 0.0062, 0.4254, 0.3734], ["O", "1a", 0.4409, 0.3694, 0.7192], ["O", "1a", 0.6313, 0.2416, 0.2531], ["O", "1a", 0.7284, 0.9109, 0.7309]], "relaxed_in": "r²SCAN", "starting_structure": "a calculated one from the Alexandria database"}, "values": {"sites": {"Ag1": {"Vzz_1e21_V_per_m2": 6.38, "asymmetry": 0.6}, "Ag2": {"Vzz_1e21_V_per_m2": 7.24, "asymmetry": 0.21}, "Cu": {"Vzz_1e21_V_per_m2": 2.02, "asymmetry": 0.55, "Vzz_axis": "at 90° to its shortest bond (to O)", "isotope": "63Cu", "quadrupole_coupling_size_MHz": 10.7, "highest_NQR_line_MHz": 5.64}, "P": {"Vzz_1e21_V_per_m2": -1.4, "asymmetry": 0.99}, "O1": {"Vzz_1e21_V_per_m2": 11.0, "asymmetry": 0.16, "isotope": "17O", "quadrupole_coupling_size_MHz": 6.79, "highest_NQR_line_MHz": 2.03}, "O2": {"Vzz_1e21_V_per_m2": 8.38, "asymmetry": 0.33, "isotope": "17O", "quadrupole_coupling_size_MHz": 5.19, "highest_NQR_line_MHz": 1.53}, "O3": {"Vzz_1e21_V_per_m2": 7.42, "asymmetry": 0.33, "isotope": "17O", "quadrupole_coupling_size_MHz": 4.59, "highest_NQR_line_MHz": 1.35}, "O4": {"Vzz_1e21_V_per_m2": 8.02, "asymmetry": 0.8, "isotope": "17O", "quadrupole_coupling_size_MHz": 4.97, "highest_NQR_line_MHz": 1.36}}}, "ground_state": {"method": "r²SCAN", "program": "dft", "energy_above_hull_meV_per_atom": 67, "magnetic_order": "none"}, "notes_on_the_results": {"notes": ["By Löwdin's projections, Cu's d orbitals hold 9.63 electrons, and dxy + dx²−y² − (dxz + dyz)/2 − dz² is −0.14, with z along the axis of Vzz. These counts move charge from anions to cations, so they compare only between sites with like neighbours, and to about 0.03 electron. A positive imbalance makes Vzz more positive, but uneven p orbitals, which aren't counted, often outweigh it.", "Where the asymmetry is near 1, Vzz's sign and axis say little."]}, "run_times": {"this_property": ["r²SCAN single point with electric field gradients (8 atoms, 392 k-points): 41 s on 4 vCPUs (AMD EPYC).", "r²SCAN single point (8 atoms, 392 k-points): 39 s on 4 vCPUs (AMD EPYC).", "Together these used 5.3 vCPU-minutes."]}}